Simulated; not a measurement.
{"formula": "Ca2Au3Zn", "space_group": "Cm", "property": "relaxed structure and formation energy", "method": {"name": "r²SCAN", "program": "dft", "known_error": "On alloys and other crystals with few anions or none in our tests, it missed measured formation enthalpies by 0.05 eV per atom and volumes by 1.5% on average. Its competing phases and elements may have used any of our builds. Put on one zero, their energies agreed within 0.13 meV per atom in nine of ten, but about one magnetic run in fifty ended in another state."}, "notes": ["A learned potential took the relaxation's first steps, and DFT finished it. No distortion of lower symmetry was looked for, except any that an order of spins or orbitals brings, so the crystal may be unstable against one.", "The values with spin–orbit coupling rest on a further run, with no atom moved. All the others leave it out.", "The hull is built from a list of measured and predicted phases of these elements, in the same method. Most of those were relaxed by a learned potential and then loosely by DFT, which in a few left the potential's cell as it was.", "In our tests the cohesive energies of 22 transition metals missed by 0.4 eV per atom on average, and a compound carries its elements' errors in proportion.", "The states at the Fermi level are averaged over about 0.1 eV.", "A label such as Ca1 counts that element's sites, in the structure's order.", "The formation energy is relative to fcc Ca, fcc Au and hcp Zn.", "Our list of phases has no other structure of this formula, so none was compared."], "values": {"formation_energy_eV_per_atom": -0.729, "energy_above_hull_meV_per_atom": 0, "cohesive_energy_eV_per_atom": 3.38, "band_gap_eV": 0.0, "states_at_fermi_level_per_eV_per_atom": 0.41, "unenhanced_sommerfeld_coefficient_mJ_per_K2_per_mol_of_atoms": 0.96, "density_g_per_cm3": 9.39, "volume_Å3_per_atom": 21.7, "magnetic_order": "none", "formation_energy_with_spin_orbit_eV_per_atom": -0.733, "band_gap_with_spin_orbit_eV": 0.0, "states_at_fermi_level_with_spin_orbit_per_eV_per_atom": 0.44, "dimensions_of_bonding": 3, "is_polar": true, "nearest_neighbours_Å": {"Au–Zn": 2.57, "Ca–Au": 3.06}, "neighbours": {"Ca1": "9 Au at 3.14 to 3.61 Å, 3 Zn (2 at 3.14 and 1 at 3.22 Å) and 2 Ca at 3.61 and 3.70 Å", "Ca2": "9 Au at 3.06 to 3.42 Å, 3 Zn (1 at 3.26 and 2 at 3.40 Å) and 2 Ca at 3.61 and 3.70 Å", "Au1": "2 Zn at 2.58 Å, 2 Au at 2.79 and 3.04 Å and 6 Ca at 3.06 to 3.30 Å", "Au2": "1 Zn at 2.57 Å, 3 Au (2 at 2.80 and 1 at 3.04 Å) and 6 Ca at 3.13 to 3.61 Å", "Au3": "1 Zn at 2.72 Å, 3 Au (1 at 2.79 and 2 at 2.80 Å) and 6 Ca at 3.14 to 3.42 Å", "Zn": "4 Au (1 at 2.57, 2 at 2.58 and 1 at 2.72 Å) and 6 Ca at 3.14 to 3.40 Å"}, "lowest_mixture_of_other_formulas": [{"formula": "Ca3Au5Zn", "space_group": "Cmcm", "share_of_atoms": 0.5, "formation_energy_eV_per_atom": -0.749, "structure_is_by_analogy": true}, {"formula": "Ca3Au4Zn2", "space_group": "C2/m", "share_of_atoms": 0.5, "formation_energy_eV_per_atom": -0.703, "structure_is_from": "OQMD"}], "energy_above_that_mixture_meV_per_atom": -3}, "structure": {"cell": {"a": 10.756, "b": 4.544, "c": 7.164, "beta": 131.94}, "sites": [["Ca", "2a", 0, 0, 0], ["Ca", "2a", 0.093, 0, 0.587], ["Au", "2a", 0.3681, 0, 0.16], ["Au", "2a", 0.4095, 0, 0.6237], ["Au", "2a", 0.7063, 0, 0.4038], ["Zn", "2a", 0.7169, 0, 0.0356]], "relaxed_in": "r²SCAN", "before_relaxation": {"source": "a calculated one from the Open Quantum Materials Database", "space_group": "Cm", "cell": {"a": 10.853, "b": 4.587, "c": 7.21, "beta": 131.63}, "sites": [["Ca", "2a", 0, 0, 0], ["Ca", "2a", 0.0881, 0, 0.5824], ["Au", "2a", 0.3658, 0, 0.1547], ["Au", "2a", 0.4074, 0, 0.6265], ["Au", "2a", 0.7046, 0, 0.4054], ["Zn", "2a", 0.7144, 0, 0.0336]]}}, "notes_on_the_results": {"notes": ["The relaxed crystal is itself among the listed phases, one from OQMD.", "No lower state came from starting with parallel spins."]}, "run_times": {"relaxation_and_ground_state": ["The learned potential PET-MAD, first guess at the structure, which DFT may not use (6 atoms): 10 s on 4 vCPUs (AMD EPYC).", "r²SCAN single point, 5 runs (6 atoms): from 13 s (75 k-points, spin-polarised) to 42 s (756 k-points) on 4 vCPUs (AMD EPYC), summing to 2.1 min.", "r²SCAN relaxation, 2 runs (6 atoms): 14 s (288 k-points, 5 steps) and 23 s (756 k-points, 4 steps) on 16 vCPUs (AMD EPYC).", "r²SCAN single point with band energies (6 atoms, 360 k-points, bands at 477 k-points): 23 s on 16 vCPUs (AMD EPYC).", "r²SCAN single point with density of states (6 atoms, 196 k-points, 1,568-point k-mesh for the density of states): 11 s on 16 vCPUs (AMD EPYC).", "r²SCAN+SOC single point with density of states (6 atoms, 196 k-points, 1,568-point k-mesh for the density of states): 69 s on 16 vCPUs (AMD EPYC).", "Together these used 47 vCPU-minutes."]}}